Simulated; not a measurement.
{"series": "The ions of Hf(OH)ₙ, in the gas", "what_changes": "the number of OH ligands, n", "about": "These values are gathered from the members' own records, and the series may have further members that aren't given here. A pair of members is compared in the methods that have both. The methods disagree on it if two put it in opposite orders, each by more than any stated margin, and it's otherwise too close to tell if one is within that margin. Signs are counted likewise. A percentage is null where the mean size is within the margin. Agreement between methods doesn't show that they're right.", "quantities": [{"quantity": "the vertical ionisation energy, in eV", "methods_and_checks": ["Single points in PySCF, in a triple-zeta basis with diffuse functions (quadruple zeta for CCSD(T)), on ωB97X-D3(BJ) structures, with a shared spin–orbit shift and, unless the value is vertical, zero-point energy. A member may never have been made. The check that follows covers only the members that are marked as within it. On 24 measured vertical ionisation energies of transition metals' compounds (d⁰ and d¹⁰ halides and oxides, metallocenes and two carbonyls), ωB97M-V is off by a mean of 0.22 eV (2.3%), which passes the limit of 5% that was set beforehand, as do its trends."], "members": [{"member": "Hf(OH)", "note": "In ωB97M-V, Hf(OH)⁺ at the neutral's structure is a mixture of spins (⟨S²⟩ is 0.29, against 0.00 for a pure singlet), and no energy is corrected for that.", "ωB97M-V": 6.54, "PBE0-D3(BJ)": 6.55, "r²SCAN-D4": 6.48, "B2GP-PLYP-D3(BJ)": 6.54, "CCSD(T)": 6.6}, {"member": "Hf(OH)2", "ωB97M-V": 7.08, "PBE0-D3(BJ)": 6.85, "r²SCAN-D4": 6.65, "B2GP-PLYP-D3(BJ)": 6.93, "CCSD(T)": 7.08}, {"member": "Hf(OH)3", "ωB97M-V": 6.6, "PBE0-D3(BJ)": 6.7, "r²SCAN-D4": 6.76, "B2GP-PLYP-D3(BJ)": 6.62, "CCSD(T)": 6.62}, {"member": "Hf(OH)4", "ωB97M-V": 11.08, "PBE0-D3(BJ)": 10.52, "r²SCAN-D4": 10.05, "B2GP-PLYP-D3(BJ)": 11.11, "CCSD(T)": 11.25}], "agreement": {"margin": 0.05, "all methods": {"on_each_member's_sign": {"agree": 4, "disagree": 0}, "on_each_pair's_order": {"agree": 4, "disagree": 1, "too_close_to_tell": 1}}, "PBE0-D3(BJ) against ωB97M-V": {"on_each_member's_sign": {"agree": 4, "disagree": 0}, "on_each_pair's_order": {"agree": 6, "disagree": 0}, "mean_difference": -0.17, "mean_absolute_difference_as_percent_of_the_mean_size": 2.9, "mean_absolute_difference_in_changes_between_members_as_percent_of_their_mean_size": 15.7}, "r²SCAN-D4 against ωB97M-V": {"on_each_member's_sign": {"agree": 4, "disagree": 0}, "on_each_pair's_order": {"agree": 5, "disagree": 1}, "mean_difference": -0.34, "mean_absolute_difference_as_percent_of_the_mean_size": 5.4, "mean_absolute_difference_in_changes_between_members_as_percent_of_their_mean_size": 27.9}, "B2GP-PLYP-D3(BJ) against ωB97M-V": {"on_each_member's_sign": {"agree": 4, "disagree": 0}, "on_each_pair's_order": {"agree": 6, "disagree": 0}, "mean_difference": -0.025, "mean_absolute_difference_as_percent_of_the_mean_size": 0.6, "mean_absolute_difference_in_changes_between_members_as_percent_of_their_mean_size": 4.0}, "CCSD(T) against ωB97M-V": {"on_each_member's_sign": {"agree": 4, "disagree": 0}, "on_each_pair's_order": {"agree": 5, "disagree": 0, "too_close_to_tell": 1}, "mean_difference": 0.0625, "mean_absolute_difference_as_percent_of_the_mean_size": 0.8, "mean_absolute_difference_in_changes_between_members_as_percent_of_their_mean_size": 3.9}}}, {"quantity": "the adiabatic ionisation energy, in eV", "methods_and_checks": ["Single points in PySCF, in a triple-zeta basis with diffuse functions (quadruple zeta for CCSD(T)), on ωB97X-D3(BJ) structures, with a shared spin–orbit shift and, unless the value is vertical, zero-point energy. A member may never have been made. Each ion has the lowest form that any start reached. Other isomers weren't searched for, and may lie lower. The check that follows covers only the members that are marked as within it. On 23 measured adiabatic ionisation energies of transition metals' compounds (small oxides, carbonyls, Cp compounds and three monofluorides), ωB97M-V is off by a mean of 0.22 eV (2.9%), which passes the limit of 5% that was set beforehand, as do its trends."], "members": [{"member": "Hf(OH)", "note": "In ωB97M-V, Hf(OH)⁺ is a mixture of spins (⟨S²⟩ is 0.22, against 0.00 for a pure singlet), and no energy is corrected for that.", "ωB97M-V": 6.42, "PBE0-D3(BJ)": 6.43, "r²SCAN-D4": 6.38, "B2GP-PLYP-D3(BJ)": 6.44, "CCSD(T)": 6.5}, {"member": "Hf(OH)2", "ωB97M-V": 6.66, "PBE0-D3(BJ)": 6.37, "r²SCAN-D4": 6.1, "B2GP-PLYP-D3(BJ)": 6.55, "CCSD(T)": 6.73}, {"member": "Hf(OH)3", "ωB97M-V": 6.38, "PBE0-D3(BJ)": 6.42, "r²SCAN-D4": 6.46, "B2GP-PLYP-D3(BJ)": 6.42, "CCSD(T)": 6.45}, {"member": "Hf(OH)4", "ωB97M-V": 10.46, "PBE0-D3(BJ)": 10.22, "r²SCAN-D4": 10.09, "B2GP-PLYP-D3(BJ)": 10.53, "CCSD(T)": 10.63}], "agreement": {"margin": 0.05, "all methods": {"on_each_member's_sign": {"agree": 4, "disagree": 0}, "on_each_pair's_order": {"agree": 3, "disagree": 2, "too_close_to_tell": 1}}, "PBE0-D3(BJ) against ωB97M-V": {"on_each_member's_sign": {"agree": 4, "disagree": 0}, "on_each_pair's_order": {"agree": 3, "disagree": 1, "too_close_to_tell": 2}, "mean_difference": -0.12, "mean_absolute_difference_as_percent_of_the_mean_size": 1.9, "mean_absolute_difference_in_changes_between_members_as_percent_of_their_mean_size": 9.9}, "r²SCAN-D4 against ωB97M-V": {"on_each_member's_sign": {"agree": 4, "disagree": 0}, "on_each_pair's_order": {"agree": 3, "disagree": 2, "too_close_to_tell": 1}, "mean_difference": -0.223, "mean_absolute_difference_as_percent_of_the_mean_size": 3.5, "mean_absolute_difference_in_changes_between_members_as_percent_of_their_mean_size": 18.0}, "B2GP-PLYP-D3(BJ) against ωB97M-V": {"on_each_member's_sign": {"agree": 4, "disagree": 0}, "on_each_pair's_order": {"agree": 5, "disagree": 0, "too_close_to_tell": 1}, "mean_difference": 0.005, "mean_absolute_difference_as_percent_of_the_mean_size": 0.8, "mean_absolute_difference_in_changes_between_members_as_percent_of_their_mean_size": 4.5}, "CCSD(T) against ωB97M-V": {"on_each_member's_sign": {"agree": 4, "disagree": 0}, "on_each_pair's_order": {"agree": 5, "disagree": 0, "too_close_to_tell": 1}, "mean_difference": 0.0975, "mean_absolute_difference_as_percent_of_the_mean_size": 1.3, "mean_absolute_difference_in_changes_between_members_as_percent_of_their_mean_size": 2.5}}}, {"quantity": "the adiabatic electron affinity, in eV", "methods_and_checks": ["Single points in PySCF, in a triple-zeta basis with diffuse functions (quadruple zeta for CCSD(T)), on ωB97X-D3(BJ) structures, with a shared spin–orbit shift and, unless the value is vertical, zero-point energy. A member may never have been made. Each ion has the lowest form that any start reached. Other isomers weren't searched for, and may lie lower. The check that follows covers only the members that are marked as within it. On 36 measured adiabatic electron affinities of transition metals' compounds (mostly oxides and carbonyls, with only two halides), ωB97M-V is off by a mean of 0.20 eV (9.8%), which passes the limit of 12% that was set beforehand, as do its trends."], "members": [{"member": "Hf(OH)", "note": "In ωB97M-V the anion lies above the neutral and a free electron, so it's at best metastable. Hf(OH)⁻ holds its electron so weakly that more diffuse functions might bind it markedly more. In ωB97M-V, Hf(OH)⁻ slid away from the electronic state that it started in.", "ωB97M-V": -0.16, "PBE0-D3(BJ)": 0.08, "r²SCAN-D4": 0.19, "B2GP-PLYP-D3(BJ)": -0.12, "CCSD(T)": -0.04}, {"member": "Hf(OH)2", "ωB97M-V": 0.1, "PBE0-D3(BJ)": 0.25, "r²SCAN-D4": 0.48, "B2GP-PLYP-D3(BJ)": 0.15, "CCSD(T)": 0.15}, {"member": "Hf(OH)3", "ωB97M-V": 0.44, "PBE0-D3(BJ)": 0.42, "r²SCAN-D4": 0.34, "B2GP-PLYP-D3(BJ)": 0.46, "CCSD(T)": 0.54}, {"member": "Hf(OH)4", "note": "No form of Hf(OH)4⁻ was found that holds its electron and lies less than 1 eV above Hf(OH)4, in ωB97X-D3(BJ) and without zero-point energy."}], "agreement": {"margin": 0.05, "all methods": {"on_each_member's_sign": {"agree": 2, "disagree": 1}, "on_each_pair's_order": {"agree": 2, "disagree": 1}}, "PBE0-D3(BJ) against ωB97M-V": {"on_each_member's_sign": {"agree": 2, "disagree": 1}, "on_each_pair's_order": {"agree": 3, "disagree": 0}, "mean_difference": 0.123, "mean_absolute_difference_as_percent_of_the_mean_size": 58.6, "mean_absolute_difference_in_changes_between_members_as_percent_of_their_mean_size": 43.3}, "r²SCAN-D4 against ωB97M-V": {"on_each_member's_sign": {"agree": 2, "disagree": 1}, "on_each_pair's_order": {"agree": 2, "disagree": 1}, "mean_difference": 0.21, "mean_absolute_difference_as_percent_of_the_mean_size": 118.6, "mean_absolute_difference_in_changes_between_members_as_percent_of_their_mean_size": 80.0}, "B2GP-PLYP-D3(BJ) against ωB97M-V": {"on_each_member's_sign": {"agree": 3, "disagree": 0}, "on_each_pair's_order": {"agree": 3, "disagree": 0}, "mean_difference": 0.0367, "mean_absolute_difference_as_percent_of_the_mean_size": 15.7, "mean_absolute_difference_in_changes_between_members_as_percent_of_their_mean_size": 5.0}, "CCSD(T) against ωB97M-V": {"on_each_member's_sign": {"agree": 2, "disagree": 0, "too_close_to_tell": 1}, "on_each_pair's_order": {"agree": 3, "disagree": 0}, "mean_difference": 0.09, "mean_absolute_difference_as_percent_of_the_mean_size": 38.6, "mean_absolute_difference_in_changes_between_members_as_percent_of_their_mean_size": 11.7}}}, {"quantity": "the peak of the total cross section for ionisation by electrons, in Å²", "methods_and_checks": ["The binary-encounter-Bethe (BEB) model, on PySCF's Hartree–Fock orbitals with its threshold moved to DFT's ionisation energy, or on G₀W₀'s levels from ωB97X-D3(BJ). Both have core potentials beyond Ne. On 1 measured peak cross section of a transition metal's compound, BEB on Hartree–Fock's levels is off by 0.30 Å² (2.0%), but that is too few to judge."], "members": [{"member": "Hf(OH)", "BEB on Hartree–Fock's levels": 8.41, "BEB on G₀W₀'s levels": 8.99}, {"member": "Hf(OH)2", "BEB on Hartree–Fock's levels": 8.57, "BEB on G₀W₀'s levels": 9.87}, {"member": "Hf(OH)3", "BEB on Hartree–Fock's levels": 9.74, "BEB on G₀W₀'s levels": 11.4}, {"member": "Hf(OH)4", "BEB on Hartree–Fock's levels": 11.1, "BEB on G₀W₀'s levels": 12.8}], "agreement": {"BEB on G₀W₀'s levels against BEB on Hartree–Fock's levels": {"on_each_member's_sign": {"agree": 4, "disagree": 0}, "on_each_pair's_order": {"agree": 6, "disagree": 0}, "mean_difference": 1.31, "mean_absolute_difference_as_percent_of_the_mean_size": 13.9, "mean_absolute_difference_in_changes_between_members_as_percent_of_their_mean_size": 40.3}}}, {"quantity": "the mean static electronic polarisability, in Å³", "methods_and_checks": ["ωB97M-V without its VV10 term, in PySCF, with all electrons in x2c-TZVPPall and diffuse functions. The polarisability is the electronic part alone, from the dipole in small static fields. The check that follows covers only the members that are marked as within it. On 16 measured polarisabilities (of hydrides, halides, three metallocenes and OsO4), ωB97M-V is off by a mean of 0.31 Å³ (3.6%), which passes the limit of 6% that was set beforehand, as do its trends."], "members": [{"member": "Hf(OH)", "ωB97M-V": 13.9}, {"member": "Hf(OH)2", "ωB97M-V": 11.9}, {"member": "Hf(OH)3", "ωB97M-V": 9.58}, {"member": "Hf(OH)4", "ωB97M-V": 8.18}]}]}